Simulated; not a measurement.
{"fragment": "CH3NCH", "formula": "C2H4N", "face": "Ti₅Si₃(0001)", "about": "Part of a network of reactions for the thermal atomic layer deposition of Ti5Si3 on itself. The slab was cut from the crystal at rev-vdW-DF2's lattice (a = 7.444, c = 5.105 Å), and is 7.7 Å thick, with its lowest 53% of atoms held and Si and Ti outermost. In rev-vdW-DF2 it had the lowest surface energy of 13 endings of 3 low-index faces that aren't polar, each in its smallest cell, at chemical potentials midway between those of the film's equilibria with its two neighbouring solids. It's a magnet in rev-vdW-DF2, with up to 0.3 μB on an atom, and the learned potentials that proposed its structures take no spin. In rev-vdW-DF2's tests of this slab with Cl, CO and an adatom, a finer k-mesh than the energies' moved an energy of adsorption by up to 0.005 eV (0.2%), and more held layers by 0.08 eV (3.8%), where the percentages are of those energies' mean size. The moments lie in the slab's held underside, and the calculated crystal has none. They vary by a few μB a cell with the method and the k-mesh, at little cost in energy. r²SCAN+rVV10 would make the clean slab a stronger magnet, and 10 meV an atom lower than without spin, but that state isn't used.", "method": "Plane-wave PAW DFT. rev-vdW-DF2 made the structures and vibrations, from starts that learned potentials proposed, and r²SCAN+rVV10, optB88-vdW and RPBE are single points on those structures. optB88-vdW is close kin to rev-vdW-DF2, so their agreement shows little, and RPBE has no dispersion, so it binds large fragments too weakly. A star marks what is adsorbed. Each fragment is alone in its cell on a clean face, where a film that grows is crowded and rough. Energies are electronic, with no zero-point energy unless they say so. The slab is Ti54Si36, with its lowest 48 atoms held, in a cell of 1.44 nm² by 25 Å, with a dipole correction. Its k-mesh is 2×2 shifted for structures and 3×3 shifted for energies, which are extrapolated from a Gaussian smearing of 0.2 eV. Each energy had a search for lower electronic states. rev-vdW-DF2's also tested for a magnet, and the other methods have spin only where it found one. Free molecules and solids were relaxed in rev-vdW-DF2 too, in cells and meshes of their own, and each method has one cutoff for them and the slab. Atoms count as bonded within 1.22 times the sum of their covalent radii plus 0.1 Å, and hollows of different stacking aren't told apart. Wavenumbers are with the slab held still, so by the reduced mass the stretch of a bond to one of its atoms is too low, by up to about half where that atom is much the lighter.", "search": "The learned potential PET-MAD relaxed 112 starts, which were made by docking it at random sites. It then tried 64 changes to the lowest. Another learned potential relaxed 144 more starts. DFT relaxed 3 of the proposed structures.", "known_errors": ["Against 9 binding energies of H, O and small molecules on Ru, Rh and Ir, derived from measurements, the mean absolute error was 0.33 eV (29% of the mean size) in rev-vdW-DF2, 0.49 (43%) in r²SCAN+rVV10, 0.33 (29%) in optB88-vdW and 0.29 (25%) in RPBE. In rev-vdW-DF2, all of them were too strong. RPBE's error is mostly that of NH₃ and two alkanes, which it binds too weakly or not at all. In rev-vdW-DF2, 7 differences between them of over 0.2 eV (0.61 on average) were 25% off, and 100% had the right sign. So rev-vdW-DF2 missed our pass mark (0.2 eV and 25%, with differences under 50% off and 85% right in sign). Trends between faces are barely tested. No measured case had a halogen, a precursor or a large ligand, or was on Mo or a compound.", "A random 75 early fragments were searched again, about three times as hard and from another seed. In rev-vdW-DF2 that found a state over 0.1 eV lower (3% of a mean formation energy) in 6 of them, by at most 0.8 eV. The larger ones among them had had about 50 to 65 starts on PET-MAD, where later ones have 112."], "first_starts_that_became_something_else_on_PET-MAD": {"CH3NC* + H*": 8, "CH2NCH* + H*": 1}, "formation_energy_eV": {"reaction": "2 CH4(g) + NH3(g) → CH3NCH* + 3.5 H2(g)", "rev-vdW-DF2": 0.02, "r²SCAN+rVV10": 0.26, "optB88-vdW": 0.06, "RPBE": 1.47, "range": "1.45 eV, 320% of their mean size (0.24 eV without RPBE)", "signs": "too near zero to tell"}, "in_rev-vdW-DF2": {"bonded": "C to 1 Si and 2 Ti; N to 3 Ti; C to 1 Ti", "bonds_to_the_slab_Å": {"C1–Si(s)": [1.94], "C1–Ti(s)": [2.23, 2.23], "N3–Ti(s)": [2.11, 2.18, 2.18], "C4–Ti(s)": [2.62]}, "own_bonds_Å": {"C1–H2": 1.1, "C1–N3": 1.42, "N3–C4": 1.48, "C4–H5": 1.12, "C4–H6": 1.1, "C4–H7": 1.1}, "bader_charge_e": -1.52, "bader_charges_e": {"C1": -0.63, "H2": 0.05, "N3": -1.29, "C4": 0.28, "H5": -0.02, "H6": 0.04, "H7": 0.04}, "work_function_eV": {"clean": 4.54, "with_it": 4.06}, "d_band_centre_of_the_bonded_atoms_when_clean_eV": 0.95, "moment_of_the_cell_μB": {"clean": 2.07, "with_it": 1.12}, "largest_move_of_a_slab_atom_Å": 0.31, "wavenumbers_cm-1": "150 198 245 300 309 378 389 635 665 903 1074 1104 1133 1222 1365 1410 1479 2779 2948 2995 3005", "poses_and_their_eV_above_it_on_the_structures_mesh": [["C to 1 Si and 2 Ti; N to 3 Ti; C to 1 Ti", 0.0], ["C to 3 Ti; N to 1 Si and 2 Ti", 0.32]], "structure_Å": "C1 0.00 0.00 1.27; H2 -0.26 -0.15 2.33; N3 1.21 0.70 1.04; C4 1.96 1.13 2.23; H5 2.90 1.67 1.94; H6 2.28 0.26 2.83; H7 1.37 1.83 2.84; Ti(s) 1.30 -1.14 -0.14; Ti(s) -0.33 1.70 -0.14; Si(s) -1.21 -0.70 -0.06; Ti(s) 2.64 1.52 -0.27"}, "doubts": ["Some of these results are doubtful; see the notes after them."], "notes_on_the_results": {"doubts": ["It has no spin in r²SCAN+rVV10, which would make the slab a stronger magnet. Its energy includes rev-vdW-DF2's change with spin less the clean slab's, of -0.01 eV.", "It had the program's warning on its electronic state: unconfirmed state."]}, "run_times": ["a search for a fragment's poses with the learned potential PET-MAD (97 atoms): 847 s on 16 vCPUs (AMD EPYC).", "relaxations with a learned potential, and not DFT (97 atoms): 23 s on one shared H100.", "rev-vdW-DF2 relaxation of a slab, 4 runs (90 to 97 atoms): 360 to 1,774 s each on 16 vCPUs (AMD EPYC, Intel Xeon).", "rev-vdW-DF2 single point on a slab, with a search for lower electronic states, 5 runs (90 to 97 atoms): 38 to 9,352 s each on 16 vCPUs (AMD EPYC, Intel Xeon).", "r²SCAN+rVV10 single point on a slab, with a search for lower electronic states, 2 runs (90 to 97 atoms): 257 to 334 s each on 16 vCPUs (AMD EPYC, Intel Xeon).", "optB88-vdW single point on a slab, with a search for lower electronic states, 2 runs (90 to 97 atoms): 889 to 1,490 s each on 16 vCPUs (AMD EPYC).", "RPBE single point on a slab, with a search for lower electronic states, 2 runs (90 to 97 atoms): 1,175 to 1,507 s each on 16 vCPUs (AMD EPYC).", "rev-vdW-DF2 force constants of an adsorbate by finite differences in the DFT code, 2 runs (97 atoms): 746 to 1,215 s each on 16 vCPUs (AMD EPYC, Intel Xeon)."]}